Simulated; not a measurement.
{"formula": "Ti3NbMo", "space_group": "C2/m", "property": "electric field gradients and quadrupole couplings", "method": {"name": "r²SCAN", "program": "dft", "known_error": "In our tests on 74 crystals, none a known magnet or with a U, 83 quadrupole couplings lay typically 10% from the measured ones, but small ones can be far off, and in four salts with nearly degenerate d orbitals Fe's Mössbauer splittings were mostly 1.6 to 3 times too large."}, "notes": ["The gradients are for atoms at rest. Vzz is the tensor's principal value of largest size. A coupling is the size of eQVzz/h, for the isotope's tabulated quadrupole moment Q (Stone, IAEA, INDC(NDS)-0833, 2021). A site's number counts its element's sites in the structure's order.", "The gradients are those of the magnetic state, whose order, uneven filling of the orbitals or slight distortion can give a site a gradient or an asymmetry that the structure's symmetry forbids. Where it makes a site's atoms differ, the largest is given. An NQR line leaves out the hyperfine field of that order, which would split it."], "caution": "Some of these results are doubtful; see the notes after them.", "values": {"sites": {"Ti1": {"Vzz_1e21_V_per_m2": 1.24, "asymmetry": 0.11, "isotope": "49Ti", "quadrupole_coupling_size_MHz": 7.43, "highest_NQR_line_MHz": 1.59}, "Ti2": {"Vzz_1e21_V_per_m2": -2.3, "asymmetry": 0.37, "isotope": "49Ti", "quadrupole_coupling_size_MHz": 13.7, "highest_NQR_line_MHz": 2.9}, "Ti3": {"Vzz_1e21_V_per_m2": -1.03, "asymmetry": 0.88, "isotope": "49Ti", "quadrupole_coupling_size_MHz": 6.14, "highest_NQR_line_MHz": 1.21}, "Nb": {"Vzz_1e21_V_per_m2": 1.47, "asymmetry": 0.14, "Vzz_axis": "at 82° to its shortest bond (to Mo)", "isotope": "93Nb", "quadrupole_coupling_size_MHz": 11.4, "highest_NQR_line_MHz": 1.9}, "Mo": {"Vzz_1e21_V_per_m2": 4.14, "asymmetry": 0.55, "isotope": "95Mo", "quadrupole_coupling_size_MHz": 2.2, "highest_NQR_line_MHz": 0.628}}}, "structure": {"cell": {"a": 16.295, "b": 3.194, "c": 6.623, "beta": 101.56}, "sites": [["Ti", "4i", 0.0003, 0, 0.2817], ["Ti", "4i", 0.1922, 0, 0.3619], ["Ti", "4i", 0.4087, 0, 0.9548], ["Nb", "4i", 0.1991, 0, 0.8463], ["Mo", "4i", 0.395, 0, 0.4338]], "relaxed_in": "r²SCAN", "starting_structure": "a calculated one from the Alexandria database"}, "ground_state": {"method": "r²SCAN", "program": "dft", "energy_above_hull_meV_per_atom": 30, "magnetic_order": "antiferromagnetic", "kind_of_order_is_decided_in_this_method": false}, "notes_on_the_results": {"notes": ["By Löwdin's projections, Nb's d orbitals hold 4.50 electrons, and dxy + dx²−y² − (dxz + dyz)/2 − dz² is +0.02, with z along the axis of Vzz. These counts move charge from anions to cations, so they compare only between sites with like neighbours, and to about 0.03 electron. A positive imbalance makes Vzz more positive, but uneven p orbitals, which aren't counted, often outweigh it.", "At Ti1, Ti2, Ti3 and Mo, a coarser mesh of k-points may change the gradient by up to a quarter, or by 0.04 × 10²¹ V/m² where it is small.", "Where the asymmetry is near 1, Vzz's sign and axis say little.", "The remaining notes are on the crystal's structure and ground state.", "The magnetic order is undecided, since the lowest states are too close to rank with confidence. Only some starts reach its moments, and DFT often gives such a metal moments that the real one lacks, so this one's may not be real."]}, "run_times": {"this_property": ["r²SCAN single point with electric field gradients, 2 runs (20 atoms, spin-polarised): 3.2 min (288 k-points) and 4.3 min (600 k-points) on 16 vCPUs (AMD EPYC).", "r²SCAN single point (20 atoms, 320 k-points, spin-polarised): 3.3 min on 16 vCPUs (AMD EPYC).", "Together these used 2.9 vCPU-hours."]}}